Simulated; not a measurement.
{"formula": "CuMgCoF6", "space_group": "C2/c", "property": "band gap and magnetic moments under pressure", "method": {"name": "r²SCAN+U (U = 2.3 eV on Co), from cells of slightly less and more volume with the shape and atoms relaxed, at 0 K", "program": "dft", "known_error": "In our tests of r²SCAN on nine mostly stiff crystals without moments, the gap's dE/d ln V was on average 1.0 eV from the measured one and its dE/dP 7 meV per GPa, though a soft crystal's error per GPa can be many times that, and those tests say nothing of a magnet's slopes."}, "notes": ["The remaining notes are on the crystal's structure and ground state.", "r²SCAN+U can choose the wrong magnetic order, or give one to a crystal that really has none."], "caution": "Some of these results are doubtful; see the notes after them.", "structure": {"cell": {"a": 5.109, "b": 8.927, "c": 8.786, "beta": 91.08}, "sites": [["Cu", "4a", 0, 0, 0], ["Mg", "4e", 0, 0.3213, 0.25], ["Co", "4e", 0, 0.6545, 0.25], ["F", "8f", 0.1554, 0.1525, 0.375], ["F", "8f", 0.1718, 0.4864, 0.3708], ["F", "8f", 0.1814, 0.1826, 0.8654]], "relaxed_in": "r²SCAN+U (U = 2.3 eV on Co)", "starting_structure": "a calculated one from the Alexandria database"}, "values": {"gap_slope_with_pressure_meV_per_GPa": null, "gap_slope_with_log_volume_eV": null, "least_direct_gap_slope_with_log_volume_eV": null, "log_moment_slope_with_log_volume": 0.14, "hydrostatic_bulk_modulus_GPa": 88.7}, "ground_state": {"method": "r²SCAN+U", "program": "dft", "energy_above_hull_meV_per_atom": 59, "band_gap_eV": 1.0, "magnetic_order": "ferrimagnetic", "kind_of_order_is_decided_in_this_method": false}, "notes_on_the_results": {"notes": ["With 2% less and more volume (steps of 0.02 in ln V), and the shape and atoms relaxed, in the same magnetic order, the pressure changes by +1.87 and −1.68 GPa, which is a bulk modulus of 88.7 GPa. Each 1% of volume changes a by 0.06%, b by 0.38% and c by 0.57%, and the angles too.", "The r²SCAN+U gap changes by −46 meV when squeezed and by +59 meV when stretched. Those make no single slope. The squeezed side alone gives a dE/d ln V of 2.32 eV and the stretched side 2.96, and neither counts as a result.", "The least direct gap changes by −34 meV when squeezed and by +52 meV when stretched. Those make no single slope. The squeezed side alone gives a dE/d ln V of 1.71 eV and the stretched side 2.62, and neither counts as a result.", "The integral of the spin density's size, which is 0.43 μB per atom, changes by −0.29% when squeezed and by +0.26% when stretched, so d ln m/d ln V is 0.14. The net moment doesn't change.", "Its elastic constants give a hydrostatic bulk modulus of 78.8 GPa instead, so the modulus and any slopes are rough.", "The remaining notes are on the crystal's structure and ground state.", "The crystal's relaxation began in space group P-31c with 18 atoms in the primitive cell, and didn't keep that symmetry.", "The magnetic order is undecided, since the lowest states are too close to rank with confidence.", "The crystal has moments on Cu, which has no U, and in our tests on such compounds the gap in r²SCAN+U was typically a third of HSE06's."]}, "run_times": {"this_property": ["r²SCAN+U relaxation in a fixed cell, 7 runs (36 atoms, 90 k-points, spin-polarised): from 51 s (3 steps) to 4.8 min (5 steps) on 16 vCPUs, summing to 18 min.", "r²SCAN+U single point, 3 runs (18 atoms, 180 k-points, spin-polarised): 11 to 20 s each on 16 vCPUs (AMD EPYC), summing to 44 s.", "r²SCAN+U single point with band energies, 3 runs (18 atoms, 180 k-points, spin-polarised): from 15 s (bands at 50 k-points) to 29 s (bands at 49 k-points) on 16 vCPUs, summing to 62 s.", "Together these used 5.2 vCPU-hours."]}}